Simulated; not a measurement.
{"material": "amorphous Lu₀.₅Sr₀.₅O₀.₉₁N₀.₂₃ on 4H-SiC", "family": "amorphous insulators on GaN and silicon carbide", "design": {"channel": "4H-SiC", "host": "Lu", "guest": "Sr", "share": 0.5, "nitrogen": 0.2}, "what": "one periodic stack of amorphous Lu₀.₅Sr₀.₅O₀.₉₁N₀.₂₃ and 4H-SiC(0001), with two interfaces", "formula": "Lu22Sr22C120H24N12O49Si120", "method": "Quenched from the melt with the learned potential PET-MAD, and partly relaxed in r²SCAN with the channel's inner planes held. The barriers use this stack's line-up, HSE06 edges for the channel, and dielectric-dependent PBE0 edges for the vibrating glass. The channel is two mirrored halves, whose backs are capped with hydrogen and face each other across a gap.", "check_against_measurements": {"summary": "Barriers for holes were compared with 18 photoemission values from three groups, mostly of simple oxides on GaN. A change of insulator within one group's values was 0.63 eV off, against 1.03 eV for predicting no change, but among the metal oxides alone it was hardly better than predicting no change. Barriers for electrons failed the same check (1.6 eV off, no better than no change), and oxynitrides, the interface's own dipole and the other properties are unchecked.", "properties": {"barrier for holes": {"bar": "missed, with an error in a change of 0.63 eV, where 0.5 was allowed and predicting no change gives 1.03", "least_change_taken_as_resolved": "0.65 eV"}}, "failed": {"barrier for electrons": "an error in a change of 1.63 eV, against a bar of 0.50 and 1.60 for predicting no change"}}, "known_limit": "Against 12 measured cases on GaN and SiC, ten of this method's conduction edges were within about 0.8 eV, as often high as low. MgO's was about 3 eV too low, and that of an oxide of Al and Ti 1.5 eV too high. So a change in the barrier for electrons between insulators was no better than predicting none.", "caveats": ["By our own rule, a cell is partly crystallised if its cations' strongest Bragg peak is over half a perfect crystal's. Glassy ones have 0.15 to 0.4 of it, and some lie between.", "The hybrid's gaps of these glasses can miss those of real films by about 2 eV either way. Silica's is 9.9 eV against a measured 8.9 (Afanas'ev and Stesmans, 2000), and MgO's barriers on GaN are 2.3 eV for holes and 0.1 for electrons, against a measured 1.2 and 2.8 (Supardan and colleagues, 2019)."], "quench_ps": 13.8, "partly_crystallised": false, "strongest_bragg_peak_of_the_cations": 0.33, "barriers_ev": {"electrons": -0.242, "holes": 0.121}, "r2scan_gap_at_one_k_point_ev": 0.607, "largest_force_left_ev_angstrom": 0.235, "structure_from_learned_potential": {"lattice_angstrom": [[9.228, 5.328, 0.0], [-9.228, 5.328, 0.0], [0.0, 0.0, 48.08]], "sites_fractional": [["Si", 0.0043, 0.5076, 0.5728], ["Si", 0.1667, 0.8394, 0.5705], ["Si", 0.9978, 0.9965, 0.5604], ["Si", 0.1683, 0.3415, 0.5697], ["Si", 0.34, 0.6633, 0.5701], ["Si", 0.331, 0.1708, 0.5701], ["Si", 0.504, 0.5003, 0.5708], ["Si", 0.6647, 0.8428, 0.5685], ["Si", 0.4916, 0.9947, 0.5687], ["Si", 0.6613, 0.3184, 0.5758], ["Si", 0.8282, 0.664, 0.5734], ["Si", 0.8445, 0.1737, 0.5701], ["C", 0.1722, 0.6725, 0.5584], ["C", 0.3301, 0.0042, 0.5563], ["C", 0.1635, 0.169, 0.5566], ["C", 0.3369, 0.4981, 0.5561], ["C", 0.4969, 0.8325, 0.5555], ["C", 0.5024, 0.3323, 0.5584], ["C", 0.6669, 0.6718, 0.558], ["C", 0.8346, 0.0036, 0.5556], ["C", 0.6681, 0.1611, 0.5582], ["C", 0.8292, 0.496, 0.5602], ["C", 0.9965, 0.8279, 0.5567], ["C", 0.0035, 0.3411, 0.5569], ["Si", 0.1677, 0.6677, 0.5185], ["Si", 0.3331, 0.0008, 0.5174], ["Si", 0.1672, 0.1682, 0.5167], ["Si", 0.334, 0.4999, 0.5174], ["Si", 0.4988, 0.8325, 0.517], ["Si", 0.5016, 0.3333, 0.5186], ["Si", 0.6663, 0.6668, 0.5183], ["Si", 0.8326, 0.0007, 0.5162], ["Si", 0.6673, 0.1668, 0.5184], ["Si", 0.8315, 0.4983, 0.5196], ["Si", 0.999, 0.8306, 0.5169], ["Si", 0.0003, 0.3357, 0.5178], ["C", 0.1667, 0.5, 0.5046], ["C", 0.3333, 0.8333, 0.5046], ["C", 0.1667, 1.0, 0.5046], ["C", 0.3333, 0.3333, 0.5046], ["C", 0.5, 0.6667, 0.5046], ["C", 0.5, 0.1667, 0.5046], ["C", 0.6667, 0.5, 0.5046], ["C", 0.8333, 0.8333, 0.5046], ["C", 0.6667, 1.0, 0.5046], ["C", 0.8333, 0.3333, 0.5046], ["C", 0.0, 0.6667, 0.5046], ["C", 0.0, 0.1667, 0.5046], ["Si", 0.1667, 0.5, 0.4652], ["Si", 0.3333, 0.8333, 0.4652], ["Si", 0.1667, 1.0, 0.4652], ["Si", 0.3333, 0.3333, 0.4652], ["Si", 0.5, 0.6667, 0.4652], ["Si", 0.5, 0.1667, 0.4652], ["Si", 0.6667, 0.5, 0.4652], ["Si", 0.8333, 0.8333, 0.4652], ["Si", 0.6667, 1.0, 0.4652], ["Si", 0.8333, 0.3333, 0.4652], ["Si", 0.0, 0.6667, 0.4652], ["Si", 0.0, 0.1667, 0.4652], ["C", 0.1667, 0.6667, 0.4521], ["C", 0.3333, 0.0, 0.4521], ["C", 0.1667, 0.1667, 0.4521], ["C", 0.3333, 0.5, 0.4521], ["C", 0.5, 0.8333, 0.4521], ["C", 0.5, 0.3333, 0.4521], ["C", 0.6667, 0.6667, 0.4521], ["C", 0.8333, 0.0, 0.4521], ["C", 0.6667, 0.1667, 0.4521], ["C", 0.8333, 0.5, 0.4521], ["C", 0.0, 0.8333, 0.4521], ["C", 0.0, 0.3333, 0.4521], ["Si", 0.1667, 0.6667, 0.4129], ["Si", 0.3333, 0.0, 0.4129], ["Si", 0.1667, 0.1667, 0.4129], ["Si", 0.3333, 0.5, 0.4129], ["Si", 0.5, 0.8333, 0.4129], ["Si", 0.5, 0.3333, 0.4129], ["Si", 0.6667, 0.6667, 0.4129], ["Si", 0.8333, 0.0, 0.4129], ["Si", 0.6667, 0.1667, 0.4129], ["Si", 0.8333, 0.5, 0.4129], ["Si", 0.0, 0.8333, 0.4129], ["Si", 0.0, 0.3333, 0.4129], ["C", 1.0, 0.5, 0.3999], ["C", 0.1667, 0.8333, 0.3999], ["C", 0.0, 0.0, 0.3999], ["C", 0.1667, 0.3333, 0.3999], ["C", 0.3333, 0.6667, 0.3999], ["C", 0.3333, 0.1667, 0.3999], ["C", 0.5, 0.5, 0.3999], ["C", 0.6667, 0.8333, 0.3999], ["C", 0.5, 1.0, 0.3999], ["C", 0.6667, 0.3333, 0.3999], ["C", 0.8333, 0.6667, 0.3999], ["C", 0.8333, 0.1667, 0.3999], ["Si", 1.0, 0.5, 0.3605], ["Si", 0.1667, 0.8333, 0.3605], ["Si", 0.0, 0.0, 0.3605], ["Si", 0.1667, 0.3333, 0.3605], ["Si", 0.3333, 0.6667, 0.3605], ["Si", 0.3333, 0.1667, 0.3605], ["Si", 0.5, 0.5, 0.3605], ["Si", 0.6667, 0.8333, 0.3605], ["Si", 0.5, 1.0, 0.3605], ["Si", 0.6667, 0.3333, 0.3605], ["Si", 0.8333, 0.6667, 0.3605], ["Si", 0.8333, 0.1667, 0.3605], ["C", 0.1667, 0.6667, 0.3474], ["C", 0.3333, 0.0, 0.3474], ["C", 0.1667, 0.1667, 0.3474], ["C", 0.3333, 0.5, 0.3474], ["C", 0.5, 0.8333, 0.3474], ["C", 0.5, 0.3333, 0.3474], ["C", 0.6667, 0.6667, 0.3474], ["C", 0.8333, 0.0, 0.3474], ["C", 0.6667, 0.1667, 0.3474], ["C", 0.8333, 0.5, 0.3474], ["C", 0.0, 0.8333, 0.3474], ["C", 0.0, 0.3333, 0.3474], ["H", 0.1667, 0.6667, 0.3251], ["H", 0.3333, 0.0, 0.3251], ["H", 0.1667, 0.1667, 0.3251], ["H", 0.3333, 0.5, 0.3251], ["H", 0.5, 0.8333, 0.3251], ["H", 0.5, 0.3333, 0.3251], ["H", 0.6667, 0.6667, 0.3251], ["H", 0.8333, 0.0, 0.3251], ["H", 0.6667, 0.1667, 0.3251], ["H", 0.8333, 0.5, 0.3251], ["H", 0.0, 0.8333, 0.3251], ["H", 0.0, 0.3333, 0.3251], ["Si", 0.9964, 0.5084, 0.9997], ["Si", 0.1697, 0.8343, 0.9984], ["Si", 0.0002, 0.9987, 0.9971], ["Si", 0.1613, 0.3336, 0.9963], ["Si", 0.3369, 0.6673, 0.9971], ["Si", 0.3339, 0.1676, 0.9983], ["Si", 0.5021, 0.5015, 0.9983], ["Si", 0.6654, 0.8387, 0.9989], ["Si", 0.4946, 0.9978, 0.0009], ["Si", 0.664, 0.3308, 0.9984], ["Si", 0.8311, 0.6676, 0.0075], ["Si", 0.8363, 0.1712, 0.0079], ["C", 0.1684, 0.6683, 0.0123], ["C", 0.3308, 0.0011, 0.0134], ["C", 0.1645, 0.1666, 0.0112], ["C", 0.3333, 0.4985, 0.0114], ["C", 0.4998, 0.8339, 0.0131], ["C", 0.5008, 0.3345, 0.0122], ["C", 0.6653, 0.6714, 0.0129], ["C", 0.8356, 0.0018, 0.0124], ["C", 0.6657, 0.1666, 0.0133], ["C", 0.8277, 0.4982, 0.0136], ["C", 0.0011, 0.8338, 0.0126], ["C", 0.0001, 0.3409, 0.0133], ["Si", 0.168, 0.6673, 0.0516], ["Si", 0.3323, 0.9997, 0.0522], ["Si", 0.1668, 0.1672, 0.0511], ["Si", 0.333, 0.499, 0.0511], ["Si", 0.4991, 0.8326, 0.0521], ["Si", 0.4993, 0.3334, 0.0517], ["Si", 0.6651, 0.6671, 0.0529], ["Si", 0.8339, 0.9998, 0.0527], ["Si", 0.6656, 0.1666, 0.0531], ["Si", 0.8323, 0.4992, 0.0532], ["Si", 0.0016, 0.8344, 0.0527], ["Si", 0.0017, 0.3358, 0.0529], ["C", 0.1667, 0.5, 0.0653], ["C", 0.3333, 0.8333, 0.0653], ["C", 0.1667, 1.0, 0.0653], ["C", 0.3333, 0.3333, 0.0653], ["C", 0.5, 0.6667, 0.0653], ["C", 0.5, 0.1667, 0.0653], ["C", 0.6667, 0.5, 0.0653], ["C", 0.8333, 0.8333, 0.0653], ["C", 0.6667, 1.0, 0.0653], ["C", 0.8333, 0.3333, 0.0653], ["C", 0.0, 0.6667, 0.0653], ["C", 0.0, 0.1667, 0.0653], ["Si", 0.1667, 0.5, 0.1047], ["Si", 0.3333, 0.8333, 0.1047], ["Si", 0.1667, 1.0, 0.1047], ["Si", 0.3333, 0.3333, 0.1047], ["Si", 0.5, 0.6667, 0.1047], ["Si", 0.5, 0.1667, 0.1047], ["Si", 0.6667, 0.5, 0.1047], ["Si", 0.8333, 0.8333, 0.1047], ["Si", 0.6667, 1.0, 0.1047], ["Si", 0.8333, 0.3333, 0.1047], ["Si", 0.0, 0.6667, 0.1047], ["Si", 0.0, 0.1667, 0.1047], ["C", 0.1667, 0.6667, 0.1179], ["C", 0.3333, 0.0, 0.1179], ["C", 0.1667, 0.1667, 0.1179], ["C", 0.3333, 0.5, 0.1179], ["C", 0.5, 0.8333, 0.1179], ["C", 0.5, 0.3333, 0.1179], ["C", 0.6667, 0.6667, 0.1179], ["C", 0.8333, 0.0, 0.1179], ["C", 0.6667, 0.1667, 0.1179], ["C", 0.8333, 0.5, 0.1179], ["C", 0.0, 0.8333, 0.1179], ["C", 0.0, 0.3333, 0.1179], ["Si", 0.1667, 0.6667, 0.1571], ["Si", 0.3333, 0.0, 0.1571], ["Si", 0.1667, 0.1667, 0.1571], ["Si", 0.3333, 0.5, 0.1571], ["Si", 0.5, 0.8333, 0.1571], ["Si", 0.5, 0.3333, 0.1571], ["Si", 0.6667, 0.6667, 0.1571], ["Si", 0.8333, 0.0, 0.1571], ["Si", 0.6667, 0.1667, 0.1571], ["Si", 0.8333, 0.5, 0.1571], ["Si", 0.0, 0.8333, 0.1571], ["Si", 0.0, 0.3333, 0.1571], ["C", 1.0, 0.5, 0.1701], ["C", 0.1667, 0.8333, 0.1701], ["C", 0.0, 0.0, 0.1701], ["C", 0.1667, 0.3333, 0.1701], ["C", 0.3333, 0.6667, 0.1701], ["C", 0.3333, 0.1667, 0.1701], ["C", 0.5, 0.5, 0.1701], ["C", 0.6667, 0.8333, 0.1701], ["C", 0.5, 1.0, 0.1701], ["C", 0.6667, 0.3333, 0.1701], ["C", 0.8333, 0.6667, 0.1701], ["C", 0.8333, 0.1667, 0.1701], ["Si", 1.0, 0.5, 0.2095], ["Si", 0.1667, 0.8333, 0.2095], ["Si", 0.0, 0.0, 0.2095], ["Si", 0.1667, 0.3333, 0.2095], ["Si", 0.3333, 0.6667, 0.2095], ["Si", 0.3333, 0.1667, 0.2095], ["Si", 0.5, 0.5, 0.2095], ["Si", 0.6667, 0.8333, 0.2095], ["Si", 0.5, 1.0, 0.2095], ["Si", 0.6667, 0.3333, 0.2095], ["Si", 0.8333, 0.6667, 0.2095], ["Si", 0.8333, 0.1667, 0.2095], ["C", 0.1667, 0.6667, 0.2226], ["C", 0.3333, 0.0, 0.2226], ["C", 0.1667, 0.1667, 0.2226], ["C", 0.3333, 0.5, 0.2226], ["C", 0.5, 0.8333, 0.2226], ["C", 0.5, 0.3333, 0.2226], ["C", 0.6667, 0.6667, 0.2226], ["C", 0.8333, 0.0, 0.2226], ["C", 0.6667, 0.1667, 0.2226], ["C", 0.8333, 0.5, 0.2226], ["C", 0.0, 0.8333, 0.2226], ["C", 0.0, 0.3333, 0.2226], ["H", 0.1667, 0.6667, 0.2448], ["H", 0.3333, 0.0, 0.2448], ["H", 0.1667, 0.1667, 0.2448], ["H", 0.3333, 0.5, 0.2448], ["H", 0.5, 0.8333, 0.2448], ["H", 0.5, 0.3333, 0.2448], ["H", 0.6667, 0.6667, 0.2448], ["H", 0.8333, 0.0, 0.2448], ["H", 0.6667, 0.1667, 0.2448], ["H", 0.8333, 0.5, 0.2448], ["H", 0.0, 0.8333, 0.2448], ["H", 0.0, 0.3333, 0.2448], ["Sr", 0.059, 0.1113, 0.6226], ["Lu", 0.7939, 0.6576, 0.8051], ["Lu", 0.2786, 0.4662, 0.8829], ["O", 0.6695, 0.3204, 0.9651], ["Sr", 0.9134, 0.4556, 0.8775], ["O", 0.6688, 0.8845, 0.6016], ["O", 0.9298, 0.8489, 0.7769], ["O", 0.5115, 0.2559, 0.8453], ["N", 0.213, 0.298, 0.793], ["Sr", 0.6807, 0.8984, 0.8761], ["N", 0.9799, 0.4243, 0.7699], ["O", 0.7416, 0.4778, 0.9077], ["N", 0.6396, 0.2695, 0.6107], ["O", 0.3833, 0.1194, 0.7887], ["Sr", 0.9721, 0.8424, 0.8678], ["Lu", 0.3129, 0.7866, 0.8839], ["O", 0.1994, 0.9696, 0.658], ["Lu", 0.3929, 0.0868, 0.6316], ["O", 0.1536, 0.5562, 0.9009], ["O", 0.7674, 0.1692, 0.6662], ["O", 0.9946, 0.632, 0.662], ["Lu", 0.8875, 0.8131, 0.7338], ["O", 0.4453, 0.6821, 0.874], ["Lu", 0.5746, 0.1262, 0.6912], ["Sr", 0.5145, 0.8397, 0.7493], ["O", 0.6036, 0.9848, 0.7894], ["O", 0.6713, 0.8485, 0.9652], ["O", 0.1461, 0.2312, 0.8838], ["O", 0.0152, 0.3636, 0.7059], ["Lu", 0.1761, 0.4082, 0.7593], ["O", 0.3645, 0.649, 0.6034], ["Sr", 0.5203, 0.4583, 0.7368], ["Sr", 0.6737, 0.4494, 0.645], ["O", 0.1618, 0.4814, 0.841], ["O", 0.5444, 0.5915, 0.6585], ["Sr", 0.6297, 0.2093, 0.7723], ["Lu", 0.9783, 0.4421, 0.8149], ["O", 0.3059, 0.1726, 0.6036], ["O", 0.6075, 0.4642, 0.7855], ["N", 0.3521, 0.5848, 0.733], ["O", 0.1638, 0.8603, 0.9021], ["Lu", 0.521, 0.6876, 0.9361], ["Lu", 0.9993, 0.7947, 0.6388], ["N", 0.4993, 0.9252, 0.9101], ["Lu", 0.5512, 0.3683, 0.934], ["O", 0.3964, 0.1756, 0.9114], ["Lu", 0.324, 0.186, 0.8708], ["Sr", 0.1865, 0.0954, 0.7606], ["Sr", 0.9836, 0.4048, 0.6484], ["O", 0.0764, 0.9666, 0.714], ["O", 0.1532, 0.0537, 0.841], ["Sr", 0.1973, 0.8884, 0.8132], ["Sr", 0.9041, 0.0805, 0.6918], ["O", 0.5166, 0.5064, 0.6049], ["Lu", 0.2521, 0.1482, 0.6882], ["Lu", 0.6706, 0.0793, 0.6254], ["N", 0.8273, 0.6794, 0.6085], ["Sr", 0.8212, 0.9943, 0.8017], ["N", 0.347, 0.6682, 0.9621], ["Lu", 0.4218, 0.3141, 0.8096], ["Lu", 0.6847, 0.7376, 0.6272], ["O", 0.8734, 0.1729, 0.6037], ["Lu", 0.3429, 0.4735, 0.6327], ["Sr", 0.6232, 0.5524, 0.8726], ["O", 0.3643, 0.3919, 0.8484], ["O", 0.5355, 0.521, 0.9647], ["Sr", 0.5089, 0.7682, 0.6862], ["O", 0.9808, 0.5255, 0.9665], ["O", 0.3441, 0.1694, 0.9645], ["O", 0.434, 0.9413, 0.7143], ["N", 0.9291, 0.6127, 0.8332], ["O", 0.44, 0.4782, 0.9116], ["Lu", 0.2314, 0.4364, 0.6986], ["O", 0.1581, 0.861, 0.6042], ["O", 0.7715, 0.7863, 0.9038], ["Sr", 0.4217, 0.6649, 0.8253], ["O", 0.4872, 0.9597, 0.6555], ["O", 0.6731, 0.286, 0.7249], ["O", 0.1746, 0.3457, 0.6035], ["O", 0.1677, 0.84, 0.9647], ["Sr", 0.9287, 0.736, 0.9382], ["Sr", 0.1583, 0.7843, 0.7002], ["N", 0.8765, 0.2192, 0.833], ["N", 0.7164, 0.7655, 0.8317], ["O", 0.0266, 0.5246, 0.6059], ["O", 0.1819, 0.267, 0.663], ["O", 0.3586, 0.8596, 0.842], ["N", 0.1266, 0.3301, 0.9622], ["O", 0.2673, 0.5747, 0.6629], ["O", 0.9858, 0.9748, 0.9641], ["O", 0.8684, 0.8974, 0.6506], ["O", 0.4683, 0.2243, 0.67], ["Lu", 0.1113, 0.2561, 0.8363], ["O", 0.9124, 0.6394, 0.7241], ["Sr", 0.702, 0.0776, 0.9434], ["Sr", 0.1573, 0.1655, 0.9338], ["Lu", 0.898, 0.4377, 0.7301], ["O", 0.4614, 0.9711, 0.6021], ["Sr", 0.5827, 0.0878, 0.8352], ["Sr", 0.2651, 0.7477, 0.6314], ["Lu", 0.1456, 0.5203, 0.9446], ["Lu", 0.3433, 0.9794, 0.9353], ["N", 0.269, 0.2828, 0.7239], ["O", 0.4959, 0.0073, 0.9677], ["O", 0.7267, 0.8642, 0.7203]]}, "structure_after_r2scan": {"lattice_angstrom": [[9.228, 5.328, 0.0], [-9.228, 5.328, 0.0], [0.0, 0.0, 48.08]], "sites_fractional": [["Si", 0.0027, 0.5062, 0.5729], ["Si", 0.1649, 0.8376, 0.5706], ["Si", 0.9967, 0.9949, 0.5599], ["Si", 0.1653, 0.3387, 0.5696], ["Si", 0.3383, 0.6613, 0.5703], ["Si", 0.3299, 0.1687, 0.5702], ["Si", 0.5018, 0.4983, 0.5707], ["Si", 0.663, 0.8404, 0.5685], ["Si", 0.4891, 0.9924, 0.5688], ["Si", 0.659, 0.3165, 0.5765], ["Si", 0.8257, 0.6622, 0.5732], ["Si", 0.8426, 0.1723, 0.5704], ["C", 0.1707, 0.6708, 0.5585], ["C", 0.3287, 0.0026, 0.5564], ["C", 0.1625, 0.167, 0.5566], ["C", 0.3346, 0.4962, 0.5562], ["C", 0.4955, 0.8309, 0.5556], ["C", 0.5008, 0.3309, 0.5585], ["C", 0.6649, 0.6699, 0.5577], ["C", 0.8336, 0.0021, 0.5557], ["C", 0.6661, 0.1598, 0.5585], ["C", 0.8281, 0.4949, 0.5603], ["C", 0.995, 0.8267, 0.5565], ["C", 0.0012, 0.3394, 0.5569], ["Si", 0.1679, 0.6676, 0.5187], ["Si", 0.333, 0.0005, 0.5176], ["Si", 0.167, 0.1679, 0.5166], ["Si", 0.3335, 0.4996, 0.5176], ["Si", 0.4984, 0.832, 0.5172], ["Si", 0.5015, 0.3328, 0.5188], ["Si", 0.6657, 0.6663, 0.5183], ["Si", 0.8324, 0.0005, 0.5162], ["Si", 0.6671, 0.1666, 0.5187], ["Si", 0.831, 0.4977, 0.5198], ["Si", 0.9988, 0.8304, 0.5168], ["Si", 0.9999, 0.3355, 0.518], ["C", 0.1667, 0.5, 0.5046], ["C", 0.3333, 0.8333, 0.5046], ["C", 0.1667, 1.0, 0.5046], ["C", 0.3333, 0.3333, 0.5046], ["C", 0.5, 0.6667, 0.5046], ["C", 0.5, 0.1667, 0.5046], ["C", 0.6667, 0.5, 0.5046], ["C", 0.8333, 0.8333, 0.5046], ["C", 0.6667, 1.0, 0.5046], ["C", 0.8333, 0.3333, 0.5046], ["C", 0.0, 0.6667, 0.5046], ["C", 0.0, 0.1667, 0.5046], ["Si", 0.1667, 0.5, 0.4652], ["Si", 0.3333, 0.8333, 0.4652], ["Si", 0.1667, 1.0, 0.4652], ["Si", 0.3333, 0.3333, 0.4652], ["Si", 0.5, 0.6667, 0.4652], ["Si", 0.5, 0.1667, 0.4652], ["Si", 0.6667, 0.5, 0.4652], ["Si", 0.8333, 0.8333, 0.4652], ["Si", 0.6667, 1.0, 0.4652], ["Si", 0.8333, 0.3333, 0.4652], ["Si", 0.0, 0.6667, 0.4652], ["Si", 0.0, 0.1667, 0.4652], ["C", 0.1667, 0.6667, 0.4521], ["C", 0.3333, 0.0, 0.4521], ["C", 0.1667, 0.1667, 0.4521], ["C", 0.3333, 0.5, 0.4521], ["C", 0.5, 0.8333, 0.4521], ["C", 0.5, 0.3333, 0.4521], ["C", 0.6667, 0.6667, 0.4521], ["C", 0.8333, 0.0, 0.4521], ["C", 0.6667, 0.1667, 0.4521], ["C", 0.8333, 0.5, 0.4521], ["C", 0.0, 0.8333, 0.4521], ["C", 0.0, 0.3333, 0.4521], ["Si", 0.1667, 0.6667, 0.4129], ["Si", 0.3333, 0.0, 0.4129], ["Si", 0.1667, 0.1667, 0.4129], ["Si", 0.3333, 0.5, 0.4129], ["Si", 0.5, 0.8333, 0.4129], ["Si", 0.5, 0.3333, 0.4129], ["Si", 0.6667, 0.6667, 0.4129], ["Si", 0.8333, 0.0, 0.4129], ["Si", 0.6667, 0.1667, 0.4129], ["Si", 0.8333, 0.5, 0.4129], ["Si", 0.0, 0.8333, 0.4129], ["Si", 0.0, 0.3333, 0.4129], ["C", 1.0, 0.5, 0.3999], ["C", 0.1667, 0.8333, 0.3999], ["C", 0.0, 0.0, 0.3999], ["C", 0.1667, 0.3333, 0.3999], ["C", 0.3333, 0.6667, 0.3999], ["C", 0.3333, 0.1667, 0.3999], ["C", 0.5, 0.5, 0.3999], ["C", 0.6667, 0.8333, 0.3999], ["C", 0.5, 1.0, 0.3999], ["C", 0.6667, 0.3333, 0.3999], ["C", 0.8333, 0.6667, 0.3999], ["C", 0.8333, 0.1667, 0.3999], ["Si", 1.0, 0.5, 0.3605], ["Si", 0.1667, 0.8333, 0.3605], ["Si", 0.0, 0.0, 0.3605], ["Si", 0.1667, 0.3333, 0.3605], ["Si", 0.3333, 0.6667, 0.3605], ["Si", 0.3333, 0.1667, 0.3605], ["Si", 0.5, 0.5, 0.3605], ["Si", 0.6667, 0.8333, 0.3605], ["Si", 0.5, 1.0, 0.3605], ["Si", 0.6667, 0.3333, 0.3605], ["Si", 0.8333, 0.6667, 0.3605], ["Si", 0.8333, 0.1667, 0.3605], ["C", 0.1667, 0.6667, 0.3474], ["C", 0.3333, 0.0, 0.3474], ["C", 0.1667, 0.1667, 0.3474], ["C", 0.3333, 0.5, 0.3474], ["C", 0.5, 0.8333, 0.3474], ["C", 0.5, 0.3333, 0.3474], ["C", 0.6667, 0.6667, 0.3474], ["C", 0.8333, 0.0, 0.3474], ["C", 0.6667, 0.1667, 0.3474], ["C", 0.8333, 0.5, 0.3474], ["C", 0.0, 0.8333, 0.3474], ["C", 0.0, 0.3333, 0.3474], ["H", 0.1667, 0.6667, 0.3251], ["H", 0.3333, 0.0, 0.3251], ["H", 0.1667, 0.1667, 0.3251], ["H", 0.3333, 0.5, 0.3251], ["H", 0.5, 0.8333, 0.3251], ["H", 0.5, 0.3333, 0.3251], ["H", 0.6667, 0.6667, 0.3251], ["H", 0.8333, 0.0, 0.3251], ["H", 0.6667, 0.1667, 0.3251], ["H", 0.8333, 0.5, 0.3251], ["H", 0.0, 0.8333, 0.3251], ["H", 0.0, 0.3333, 0.3251], ["Si", 0.9987, 0.5087, 0.9997], ["Si", 0.1742, 0.8355, 0.9988], ["Si", 0.0016, 0.9975, 0.9968], ["Si", 0.1617, 0.3297, 0.9965], ["Si", 0.3374, 0.6649, 0.9972], ["Si", 0.338, 0.1676, 0.998], ["Si", 0.5042, 0.4981, 0.9987], ["Si", 0.6661, 0.8346, 0.9987], ["Si", 0.4994, 0.9979, 0.0004], ["Si", 0.6668, 0.3314, 0.9989], ["Si", 0.8327, 0.667, 0.0082], ["Si", 0.838, 0.1711, 0.0077], ["C", 0.1705, 0.668, 0.0124], ["C", 0.3354, 0.0016, 0.0132], ["C", 0.1666, 0.1645, 0.011], ["C", 0.3345, 0.4964, 0.0114], ["C", 0.5011, 0.8323, 0.0128], ["C", 0.5026, 0.3329, 0.0127], ["C", 0.6669, 0.6695, 0.0133], ["C", 0.836, 0.0005, 0.0119], ["C", 0.6678, 0.1664, 0.0135], ["C", 0.8304, 0.4988, 0.0138], ["C", 0.0029, 0.8333, 0.0124], ["C", 0.0018, 0.3405, 0.0132], ["Si", 0.1685, 0.6673, 0.0516], ["Si", 0.3334, 0.9998, 0.0519], ["Si", 0.1673, 0.1667, 0.0509], ["Si", 0.3331, 0.4983, 0.0509], ["Si", 0.4992, 0.8323, 0.0518], ["Si", 0.4994, 0.3329, 0.0517], ["Si", 0.6651, 0.6667, 0.053], ["Si", 0.8338, 0.9998, 0.0525], ["Si", 0.6658, 0.1664, 0.053], ["Si", 0.8325, 0.4991, 0.0532], ["Si", 0.002, 0.8343, 0.0526], ["Si", 0.0017, 0.3357, 0.0528], ["C", 0.1667, 0.5, 0.0653], ["C", 0.3333, 0.8333, 0.0653], ["C", 0.1667, 1.0, 0.0653], ["C", 0.3333, 0.3333, 0.0653], ["C", 0.5, 0.6667, 0.0653], ["C", 0.5, 0.1667, 0.0653], ["C", 0.6667, 0.5, 0.0653], ["C", 0.8333, 0.8333, 0.0653], ["C", 0.6667, 1.0, 0.0653], ["C", 0.8333, 0.3333, 0.0653], ["C", 0.0, 0.6667, 0.0653], ["C", 0.0, 0.1667, 0.0653], ["Si", 0.1667, 0.5, 0.1047], ["Si", 0.3333, 0.8333, 0.1047], ["Si", 0.1667, 1.0, 0.1047], ["Si", 0.3333, 0.3333, 0.1047], ["Si", 0.5, 0.6667, 0.1047], ["Si", 0.5, 0.1667, 0.1047], ["Si", 0.6667, 0.5, 0.1047], ["Si", 0.8333, 0.8333, 0.1047], ["Si", 0.6667, 1.0, 0.1047], ["Si", 0.8333, 0.3333, 0.1047], ["Si", 0.0, 0.6667, 0.1047], ["Si", 0.0, 0.1667, 0.1047], ["C", 0.1667, 0.6667, 0.1179], ["C", 0.3333, 0.0, 0.1179], ["C", 0.1667, 0.1667, 0.1179], ["C", 0.3333, 0.5, 0.1179], ["C", 0.5, 0.8333, 0.1179], ["C", 0.5, 0.3333, 0.1179], ["C", 0.6667, 0.6667, 0.1179], ["C", 0.8333, 0.0, 0.1179], ["C", 0.6667, 0.1667, 0.1179], ["C", 0.8333, 0.5, 0.1179], ["C", 0.0, 0.8333, 0.1179], ["C", 0.0, 0.3333, 0.1179], ["Si", 0.1667, 0.6667, 0.1571], ["Si", 0.3333, 0.0, 0.1571], ["Si", 0.1667, 0.1667, 0.1571], ["Si", 0.3333, 0.5, 0.1571], ["Si", 0.5, 0.8333, 0.1571], ["Si", 0.5, 0.3333, 0.1571], ["Si", 0.6667, 0.6667, 0.1571], ["Si", 0.8333, 0.0, 0.1571], ["Si", 0.6667, 0.1667, 0.1571], ["Si", 0.8333, 0.5, 0.1571], ["Si", 0.0, 0.8333, 0.1571], ["Si", 0.0, 0.3333, 0.1571], ["C", 1.0, 0.5, 0.1701], ["C", 0.1667, 0.8333, 0.1701], ["C", 0.0, 0.0, 0.1701], ["C", 0.1667, 0.3333, 0.1701], ["C", 0.3333, 0.6667, 0.1701], ["C", 0.3333, 0.1667, 0.1701], ["C", 0.5, 0.5, 0.1701], ["C", 0.6667, 0.8333, 0.1701], ["C", 0.5, 1.0, 0.1701], ["C", 0.6667, 0.3333, 0.1701], ["C", 0.8333, 0.6667, 0.1701], ["C", 0.8333, 0.1667, 0.1701], ["Si", 1.0, 0.5, 0.2095], ["Si", 0.1667, 0.8333, 0.2095], ["Si", 0.0, 0.0, 0.2095], ["Si", 0.1667, 0.3333, 0.2095], ["Si", 0.3333, 0.6667, 0.2095], ["Si", 0.3333, 0.1667, 0.2095], ["Si", 0.5, 0.5, 0.2095], ["Si", 0.6667, 0.8333, 0.2095], ["Si", 0.5, 1.0, 0.2095], ["Si", 0.6667, 0.3333, 0.2095], ["Si", 0.8333, 0.6667, 0.2095], ["Si", 0.8333, 0.1667, 0.2095], ["C", 0.1667, 0.6667, 0.2226], ["C", 0.3333, 0.0, 0.2226], ["C", 0.1667, 0.1667, 0.2226], ["C", 0.3333, 0.5, 0.2226], ["C", 0.5, 0.8333, 0.2226], ["C", 0.5, 0.3333, 0.2226], ["C", 0.6667, 0.6667, 0.2226], ["C", 0.8333, 0.0, 0.2226], ["C", 0.6667, 0.1667, 0.2226], ["C", 0.8333, 0.5, 0.2226], ["C", 0.0, 0.8333, 0.2226], ["C", 0.0, 0.3333, 0.2226], ["H", 0.1667, 0.6667, 0.2448], ["H", 0.3333, 0.0, 0.2448], ["H", 0.1667, 0.1667, 0.2448], ["H", 0.3333, 0.5, 0.2448], ["H", 0.5, 0.8333, 0.2448], ["H", 0.5, 0.3333, 0.2448], ["H", 0.6667, 0.6667, 0.2448], ["H", 0.8333, 0.0, 0.2448], ["H", 0.6667, 0.1667, 0.2448], ["H", 0.8333, 0.5, 0.2448], ["H", 0.0, 0.8333, 0.2448], ["H", 0.0, 0.3333, 0.2448], ["Sr", 0.053, 0.1006, 0.6222], ["Lu", 0.7934, 0.6378, 0.8029], ["Lu", 0.2981, 0.4432, 0.8815], ["O", 0.6776, 0.3241, 0.9658], ["Sr", 0.9332, 0.4217, 0.8777], ["O", 0.6677, 0.881, 0.6017], ["O", 0.898, 0.8285, 0.7738], ["O", 0.4763, 0.1701, 0.8338], ["N", 0.2071, 0.2852, 0.7946], ["Sr", 0.7203, 0.8647, 0.8753], ["N", 0.949, 0.3655, 0.7706], ["O", 0.7148, 0.3875, 0.9023], ["N", 0.6362, 0.2663, 0.6114], ["O", 0.3923, 0.1457, 0.7754], ["Sr", 0.0167, 0.7997, 0.8617], ["Lu", 0.3356, 0.7599, 0.886], ["O", 0.1905, 0.9557, 0.6576], ["Lu", 0.3862, 0.08, 0.6325], ["O", 0.1747, 0.53, 0.9016], ["O", 0.7546, 0.1572, 0.6665], ["O", 0.9672, 0.6115, 0.6622], ["Lu", 0.8563, 0.7808, 0.7313], ["O", 0.4701, 0.6625, 0.8756], ["Lu", 0.5577, 0.1004, 0.692], ["Sr", 0.4921, 0.8186, 0.7485], ["O", 0.552, 0.9391, 0.7935], ["O", 0.6704, 0.8344, 0.9648], ["O", 0.1571, 0.2075, 0.8823], ["O", 0.9963, 0.3499, 0.7028], ["Lu", 0.1653, 0.3819, 0.7589], ["O", 0.3611, 0.6453, 0.6036], ["Sr", 0.4951, 0.3602, 0.7387], ["Sr", 0.6721, 0.4428, 0.6471], ["O", 0.1637, 0.4494, 0.8435], ["O", 0.5369, 0.5796, 0.6586], ["Sr", 0.6447, 0.1991, 0.7808], ["Lu", 0.9781, 0.4108, 0.8152], ["O", 0.304, 0.1681, 0.6038], ["O", 0.606, 0.4562, 0.785], ["N", 0.316, 0.571, 0.7328], ["O", 0.1795, 0.8199, 0.9043], ["Lu", 0.5122, 0.6641, 0.9376], ["Lu", 0.99, 0.7834, 0.6391], ["N", 0.5276, 0.9216, 0.909], ["Lu", 0.5466, 0.3407, 0.9329], ["O", 0.3891, 0.1459, 0.9097], ["Lu", 0.3264, 0.1588, 0.8675], ["Sr", 0.1485, 0.0622, 0.7615], ["Sr", 0.9735, 0.3915, 0.6476], ["O", 0.055, 0.9318, 0.7139], ["O", 0.1617, 0.0312, 0.8378], ["Sr", 0.3161, 0.9424, 0.8092], ["Sr", 0.891, 0.0696, 0.6926], ["O", 0.5124, 0.5038, 0.6047], ["Lu", 0.2288, 0.1232, 0.6889], ["Lu", 0.6648, 0.0724, 0.6255], ["N", 0.8229, 0.6777, 0.6081], ["Sr", 0.794, 0.9664, 0.8001], ["N", 0.3442, 0.6614, 0.9619], ["Lu", 0.4165, 0.3037, 0.8067], ["Lu", 0.6766, 0.7296, 0.6272], ["O", 0.8691, 0.1693, 0.604], ["Lu", 0.3358, 0.4633, 0.6327], ["Sr", 0.6532, 0.529, 0.8702], ["O", 0.3981, 0.3703, 0.8496], ["O", 0.5392, 0.514, 0.9654], ["Sr", 0.4921, 0.7476, 0.6861], ["O", 0.9854, 0.5278, 0.9665], ["O", 0.3534, 0.1715, 0.9643], ["O", 0.4083, 0.9109, 0.7129], ["N", 0.8999, 0.5535, 0.8336], ["O", 0.4506, 0.4591, 0.9134], ["Lu", 0.214, 0.4196, 0.6982], ["O", 0.1531, 0.857, 0.6042], ["O", 0.8324, 0.7537, 0.8968], ["Sr", 0.4391, 0.6631, 0.8252], ["O", 0.4786, 0.9502, 0.6551], ["O", 0.6545, 0.2462, 0.7287], ["O", 0.1683, 0.3373, 0.6034], ["O", 0.1789, 0.8458, 0.9653], ["Sr", 0.958, 0.7378, 0.9369], ["Sr", 0.1358, 0.7493, 0.7019], ["N", 0.8711, 0.186, 0.8358], ["N", 0.7146, 0.7443, 0.8297], ["O", 0.0254, 0.5231, 0.6059], ["O", 0.1752, 0.2525, 0.6621], ["O", 0.3729, 0.8425, 0.8464], ["N", 0.1233, 0.319, 0.9624], ["O", 0.2543, 0.5609, 0.6622], ["O", 0.9877, 0.9716, 0.9637], ["O", 0.8622, 0.8879, 0.6512], ["O", 0.4548, 0.2095, 0.6737], ["Lu", 0.1001, 0.2199, 0.8366], ["O", 0.8868, 0.6035, 0.7261], ["Sr", 0.7161, 0.068, 0.9424], ["Sr", 0.167, 0.1589, 0.9333], ["Lu", 0.8775, 0.4026, 0.7307], ["O", 0.4569, 0.9678, 0.6022], ["Sr", 0.6068, 0.0779, 0.8545], ["Sr", 0.2572, 0.7396, 0.6313], ["Lu", 0.1444, 0.5086, 0.9446], ["Lu", 0.3543, 0.9607, 0.9341], ["N", 0.224, 0.2509, 0.7249], ["O", 0.5093, 0.0078, 0.9672], ["O", 0.7086, 0.8573, 0.7195]]}, "definitions": "The barrier for holes is the channel's valence edge less the insulator's, and that for electrons is the insulator's conduction edge less the channel's. By our own rule, the glass's valence edge passes over one filled level for every 20 anions, which in oxides usually puts it 0.2 to 0.7 eV under the highest, and with nitrogen can put it further. Its conduction edge passes over up to as many empty levels that are spread over fewer than ten atoms.", "run_times": ["r²SCAN and HSE06 on the channel's crystal (8 atoms): 8 s on 16 vCPUs (Intel Xeon).", "melt, quench and vibrations of the glass with PET-MAD, 6 runs (98 atoms): 769 to 1,859 s each on 4 vCPUs (AMD EPYC, Intel Xeon).", "r²SCAN relaxation of the glass in the DFT code, 6 runs (98 atoms): 240 to 735 s each on 16 vCPUs (AMD EPYC).", "levels of the glass in the DFT code, once with HSE06 and twice with dielectric-dependent PBE0, 6 runs (98 atoms): 498 to 1,019 s each on 16 vCPUs (AMD EPYC, Intel Xeon).", "melt and quench of the insulator on the channel with PET-MAD, 10 runs (273 atoms): 699 to 1,386 s each on 16 vCPUs (AMD EPYC, Intel Xeon).", "r²SCAN relaxation of the stack in the DFT code, 10 runs (369 atoms): 348 to 1,067 s each on 16 vCPUs (AMD EPYC, Intel Xeon)."]}